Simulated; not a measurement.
{"property": "XPS core-level shifts at a defect", "host": "rutile GeO₂", "formula": "GeO2", "space_group": "P4_2/mnm", "defect": "As on a site of Ge", "symbol": "As_Ge(-1)", "charge": -1, "series": ["Core-level shifts of As in rutile GeO₂", "Core-level shifts of the host's atoms around a guest on a site of Ge in rutile GeO₂"], "method": "Every value is calculated by DFT, and not measured, in the plane-wave PAW program VASP 6.6.1. The cell has 144 sites, on a lattice from r²SCAN in our DFT code, with one mean-value k-point, a cutoff of 410 eV, a finer grid for the density than usual and the PAW files As_GW, Ge_d_GW and O. The start is the lowest state of this charge in an earlier search of many sites, shapes and spins, in r²SCAN and HSE06. Its relaxation is in the meta-GGA r²SCAN, as a closed shell. That state's bonds, charges and core levels are used to choose at most three atoms, within 5.5 Å of the defect. On that structure, r²SCAN, the screened hybrid HSE06 and the GGA PBEsol give each one's binding energy as the difference of two total energies (ΔSCF), without and with a whole core hole. Its electron leaves the cell, the valence electrons relax, and the atoms and the other core electrons are held. The hole has no spin, and there is no spin–orbit coupling. Such an energy holds a constant of the PAW file, so only its shift is given, from a reference in the same supercell. Our own code aligns each cell with the perfect one by its far atoms' core levels, and takes out the potential of a charged defect's images, as Kumagai and Oba's point charges (Phys. Rev. B 89, 195205) in the crystal's calculated static permittivity. Bader charges are from critic2, with the smooth valence density summed in the whole density's basins, so they can differ from all-electron ones. The warm-ups start from neutral atoms' density, which in a charged cell draws a harmless warning from VASP's mixer (BRMIX).", "definitions": "A positive shift is to a higher binding energy. It's that between two peaks of one sample, with one Fermi level, in the limit of few defects. A defect that moves the Fermi level also moves all the peaks together, which isn't counted. A charged defect's own potential is counted, with no screening by free carriers or by a nearby defect of the other sign. The initial-state part is from the Kohn–Sham core level in the ground state, and the screening part is the rest, which is negative where the electrons screen the hole better than at the reference. The final state is the one that an SCF with a closed shell reached, and there are no satellites, widths or intensities. Few atoms lie beside a dilute defect, so a shift doesn't show that its peak could be seen. A small v is a vacancy.", "lab_check": "This method missed its lab check, whose mark was a mean miss of 25%. On 36 shifts of a host's atom with one or two known bonds changed, r²SCAN's mean miss was 0.63 eV, or 56% of the measured shifts' mean size (59% in HSE06 and 52% in PBEsol). Of the 34 that were measured at 0.3 eV or more, it gave 33 the right sign and 1 almost no shift, but it gave the smaller shift of Si–H in silicon the wrong sign. All are lines of O, C, Si, Ge or As, so no metal's line was checked, and none was measured at a lone defect in a bulk crystal. They are of the same bond at a surface, at an interface or in a film, where its strain, screening and charge differ. Our shift was too large in 13 of the 14 where our defect was charged (mostly O–H), and too small in 15 of the 22 where it was neutral. On 6 shifts between two forms of a guest, mostly in heavily doped or implanted samples, r²SCAN's mean miss was 2.55 eV (89%), with every sign right. Most of that miss is from two shifts in SiO₂ between forms of opposite charge, which it made about 2.5 times too large.", "known_error": "In our tests in r²SCAN, a cell about twice as large moved 35 shifts at 16 charged defects by a mean 0.02 eV (1.5% of their mean size) and at most 0.08, and 12 shifts at 6 neutral ones by a mean 0.04 eV (6%) and at most 0.15, at a deep defect in silicon. A cutoff of 600 eV with harder PAW files for the light elements moved 20 shifts by a mean 0.01 eV (0.7%). Like atoms' core levels in the perfect cells differ by up to 0.04 eV, and mostly by under 0.01, so a shift of under 0.1 eV means little. Searching 61 defects again, with three times the random moves, found a lower state at 7 of their 183 stable charges (4%).", "notes": ["This PAW file for As freezes the shallow 3d shell that holds the hole, which can put its shifts off, above all beside O or F. "], "lines": [{"line": "As 3d", "atom": "As1", "which": "the defect's own As", "neighbours_in_r²SCAN": "6 O at 2.02 to 2.03 Å", "Bader_charge_in_r²SCAN_e": 1.92, "against": "the line of As_Ge(+1) in the same crystal", "shift_eV": {"r²SCAN": -2.97, "HSE06": -2.9, "PBEsol": -2.7}, "agreement_between_methods": "The three methods agree on the sign. They span 0.27 eV, or 9% of their mean size.", "parts_in_r²SCAN_eV": {"initial_state": -3.22, "screening": 0.25}, "alignment_and_images_included_in_r²SCAN_eV": -0.52, "reference_sites_in_r²SCAN": [{"neighbours": "6 O at 1.83 to 1.86 Å", "Bader_charge_e": 2.79}]}, {"line": "O 1s", "atom": "O7", "which": "the O whose bonds the defect changes most, or one of several such, which is on or near a site of its own, 2.0 Å from the nearest part of the defect", "neighbours_in_r²SCAN": "2 Ge at 1.84 to 1.85 Å and 1 As at 2.03 Å", "Bader_charge_in_r²SCAN_e": -1.26, "against": "the line of O in the perfect crystal", "shift_eV": {"r²SCAN": -1.11, "HSE06": -1.19, "PBEsol": -0.99}, "agreement_between_methods": "The three methods agree on the sign. They span 0.20 eV, or 18% of their mean size.", "parts_in_r²SCAN_eV": {"initial_state": -0.78, "screening": -0.33}, "alignment_and_images_included_in_r²SCAN_eV": -0.21, "reference_sites_in_r²SCAN": [{"neighbours": "3 Ge at 1.88 to 1.91 Å", "Bader_charge_e": -1.29}]}, {"line": "Ge 2p", "atom": "Ge9", "which": "of the Ge at and around the defect, the one with the largest initial-state shift, which is on or near a site of its own, 2.9 Å from the nearest part of the defect", "neighbours_in_r²SCAN": "6 O at 1.84 to 1.93 Å", "Bader_charge_in_r²SCAN_e": 2.59, "against": "the line of Ge in the perfect crystal", "shift_eV": {"r²SCAN": -0.57, "HSE06": -0.59, "PBEsol": -0.53}, "agreement_between_methods": "The three methods agree on the sign. They span 0.06 eV, or 11% of their mean size.", "parts_in_r²SCAN_eV": {"initial_state": -0.5, "screening": -0.07}, "alignment_and_images_included_in_r²SCAN_eV": -0.2, "reference_sites_in_r²SCAN": [{"neighbours": "6 O at 1.88 to 1.91 Å", "Bader_charge_e": 2.58}]}], "structure_in_r²SCAN": {"shape": "One As lies on a 6-fold site of Ge, with 6 O at 2.02 to 2.03 Å.", "largest_force_eV_per_Å": 0.02, "triplet_above_the_closed_shell_at_this_structure_and_k_point_eV": 1.43, "nearest_and_most_shifted_atoms": {"columns": "atom, x, y and z (Å from the defect's middle), Bader charge (e), and initial-state shift (eV; As 3d, Ge 2p and O 1s) from its own site in the perfect crystal, or for one of the defect's own atoms from its reference", "rows": ["As1 0.000 0.000 0.000 +1.92 -3.22", "O2 -1.430 1.429 -0.001 -1.25 -0.58", "O3 1.434 -1.433 -0.001 -1.25 -0.60", "O4 -0.898 -0.899 1.582 -1.26 -0.77", "O5 0.900 0.899 1.583 -1.26 -0.77", "O6 -0.898 -0.899 -1.584 -1.26 -0.78", "O7 0.900 0.899 -1.584 -1.26 -0.78", "Ge8 0.002 -0.001 2.911 +2.59 -0.50", "Ge9 0.002 -0.001 -2.912 +2.59 -0.50", "O10 -3.043 -1.340 -0.001 -1.29 -0.24", "O11 1.341 3.044 -0.001 -1.29 -0.24", "O12 3.046 1.337 -0.001 -1.29 -0.24", "O13 -1.337 -3.046 -0.001 -1.29 -0.24", "Ge14 -2.203 -2.206 1.454 +2.58 -0.33", "Ge15 2.206 2.203 1.454 +2.58 -0.33", "Ge16 -2.203 -2.206 -1.456 +2.58 -0.33"]}, "references": {"As_Ge(+1)": "One As lies on a 6-fold site of Ge, with 6 O at 1.83 to 1.86 Å."}, "primitive_cell_Å": ["0.0000 0.0000 2.8701", "4.4116 0.0000 0.0000", "0.0000 4.4116 0.0000"], "supercell_matrix": [[3, 0, 2], [-3, 2, 0], [-3, 0, 2]], "nearest_image_Å": 12.3}, "run_times": ["r²SCAN relaxation in VASP, with core levels and a triplet's single point, 2 runs (144 atoms): 695 to 906 s each on 16 vCPUs (AMD EPYC, Intel Xeon).", "r²SCAN relaxation of the perfect cell in VASP, with core levels (144 atoms): 446 s on 16 vCPUs (AMD EPYC).", "r²SCAN single point in VASP, and its Bader charges in critic2, 3 runs (144 atoms): 398 to 500 s each on 16 vCPUs (AMD EPYC, Intel Xeon).", "r²SCAN single points without a core hole and with each, in VASP, from a semilocal warm-up, 4 runs (144 atoms): 334 to 1,218 s each on 16 vCPUs (AMD EPYC, Intel Xeon).", "HSE06 single point without a core hole, in VASP, from a semilocal warm-up, 3 runs (144 atoms): 1,043 to 1,445 s each on 16 vCPUs (AMD EPYC).", "HSE06 single point with a core hole, in VASP, from a semilocal warm-up, 6 runs (144 atoms): 765 to 1,387 s each on 16 vCPUs (AMD EPYC, Intel Xeon).", "PBEsol single points without a core hole and with each, in VASP, from a semilocal warm-up, 4 runs (144 atoms): 212 to 501 s each on 16 vCPUs (AMD EPYC, Intel Xeon).", "PBEsol single point without a core hole, in VASP, from a semilocal warm-up (144 atoms): 263 s on 16 vCPUs (AMD EPYC)."]}